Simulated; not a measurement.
{"formula": "FeNiPt2", "space_group": "I4/mmm", "property": "electric field gradients and quadrupole couplings", "method": {"name": "r²SCAN", "program": "our DFT code", "known_error": "These runs use our DFT code's usual PAW data, as the ground state did."}, "notes": ["The gradients are for atoms at rest. Vzz is the tensor's principal value of largest size. A coupling is the size of eQVzz/h, for the isotope's tabulated quadrupole moment Q (Stone, IAEA, INDC(NDS)-0833, 2021).", "Spin–orbit coupling is left out, which can move the gradients at and beside Pt. In our tests it moved some heavy elements' by next to nothing, and Bi's in Bi₂Se₃ by over half.", "We haven't compared a gradient at Pt with measurement, so the known error doesn't cover it.", "The gradients are those of the magnetic state, whose order, uneven filling of the orbitals or slight distortion can give a site a gradient or an asymmetry that the structure's symmetry forbids. Where it makes a site's atoms differ, the largest is given. An NQR line leaves out the hyperfine field of that order, which would split it.", "The remaining notes are on the crystal's structure and ground state.", "r²SCAN puts the magnetic metals Cr, Fe and Co too low in energy beside many of their compounds, so one that has been made can seem unstable, most of all where that element is among its competing phases.", "r²SCAN can give a metal moments that are too large, or that the real one lacks, and can choose the wrong order."], "caution": "Some of these results are doubtful; see the notes after them.", "values": {"sites": {"Fe": {"Vzz_1e21_V_per_m2": -2.21, "asymmetry": 0.0}, "Ni": {"Vzz_1e21_V_per_m2": 2.73, "asymmetry": 0.0, "isotope": "61Ni", "quadrupole_coupling_size_MHz": 10.7, "highest_NQR_line_MHz": 5.35}, "Pt": {"Vzz_1e21_V_per_m2": 6.96, "asymmetry": 0.0, "Vzz_axis": "along c"}}}, "structure": {"cell": {"a": 3.862, "c": 7.248}, "sites": [["Fe", "2a", 0, 0, 0], ["Ni", "2b", 0, 0, 0.5], ["Pt", "4d", 0, 0.5, 0.25]], "relaxed_in": "r²SCAN", "starting_structure": "a calculated one from the Alexandria database"}, "ground_state": {"method": "r²SCAN", "program": "our DFT code", "energy_above_hull_meV_per_atom": 17, "magnetic_order": "ferromagnetic"}, "notes_on_the_results": {"notes": ["By Löwdin's projections in our DFT code, Pt's d orbitals hold 9.05 electrons, and dxy + dx²−y² − (dxz + dyz)/2 − dz² is −0.08, with z along the axis of Vzz. These counts move charge from anions to cations, so they compare only between sites with like neighbours, and to about 0.03 electron. A positive imbalance makes Vzz more positive, but uneven p orbitals, which aren't counted, often outweigh it.", "The gradient at Pt is what is left of large parts that cancel.", "The gradient at Ni is less sure than the known error says. In our repeats of gradients over 0.3 × 10²¹ V/m² that passed our other checks, our DFT code's and VASP's sizes differed by over a quarter at 17 of 48 sites of Ni, against 4% of the sites of most other elements.", "At Fe and Ni, a coarser mesh of k-points may change the gradient by up to a quarter, or by 0.04 × 10²¹ V/m² where it is small.", "The remaining notes are on the crystal's structure and ground state.", "The crystal lies 17 meV per atom above another structure of this formula, one from the Materials Project in space group P4/mmm."]}, "run_times": {"this_property": ["Our DFT code, r²SCAN single point with electric field gradients (4 atoms, 21,296 k-points, spin-polarised): 2.2 min on 16 vCPUs (Intel Xeon).", "Our DFT code, r²SCAN single point with electric field gradients on a coarser k-mesh as a check (4 atoms, 7,776 k-points, spin-polarised): 2.3 min on 4 vCPUs (Intel Xeon).", "Our DFT code, r²SCAN single point (4 atoms, 3,888 k-points, spin-polarised): 1.9 min on 4 vCPUs (AMD EPYC).", "Together these used 52 vCPU-minutes."]}}